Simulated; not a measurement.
{"formula": "Mg6Ga8Al", "space_group": "R-3", "property": "Bader charges", "method": {"name": "r²SCAN, with Bader's analysis of the density", "program": "our DFT code", "known_error": "In our tests on over 100 crystals, our DFT code's and VASP's mean charges of an element differed by 0.01 e in the median, and by about 0.3 e at most, in perchlorates, where our DFT code's match a calculation with all the electrons."}, "notes": ["Sites are numbered by element in the order of the structure's list, and are given only where an element's atoms differ by 0.05 e or more.", "A Bader charge is not an oxidation state: in a salt it's usually smaller, and in an alloy it also counts how the atoms share the space.", "Our own script averages the atoms' charges, and gives any maximum of the density on a bond between two like atoms of a non-metal or metalloid to those atoms.", "Electrons between the atoms, as in an electride, count as an atom's unless the density has a maximum there."], "structure": {"cell": {"a": 7.71, "c": 17.183}, "sites": [["Mg", "18f", 0.0141, 0.2669, 0.7227], ["Ga", "6c", 0, 0, 0.3878], ["Ga", "18f", 0.0015, 0.6088, 0.7853], ["Al", "3a", 0, 0, 0]], "relaxed_in": "r²SCAN", "starting_structure": "a calculated one from the Alexandria database"}, "values": {"mean_charges_e": {"Mg": 1.52, "Ga": -1.05, "Al": -0.71}, "charges_of_unlike_sites_e": {"Ga1": -1.49, "Ga2": -0.9}, "mean_basin_volumes_Å3": {"Mg": 7.0, "Ga": 28.1, "Al": 27.6}}, "ground_state": {"method": "r²SCAN", "program": "our DFT code", "energy_above_hull_meV_per_atom": 137, "magnetic_order": "none"}, "run_times": {"this_property": ["Our DFT code, r²SCAN single point with Bader charges (15 atoms, 324 k-points): 25 s on 16 vCPUs (Intel Xeon)."]}}